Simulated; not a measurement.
{"material": "amorphous SiO₂/largely crystalline HfO₂ with an oxide layer of 50% Ce and 50% Gd", "family": "dipole layers between amorphous silica and largely crystalline hafnia", "design": {"dopant": "Ce", "codopant": "Gd", "share": 50}, "added_cations_1e14_per_cm2": {"Ce": 3.63, "Gd": 3.63}, "method": "Learned potentials made this structure. NEP89 quenched the two films, and PET-MAD relaxed them, and then, with every mass set to 25 u, melted the middle of the stack at 5000 K, held it at 3200 K for 4.5 ps, cooled it to 1400 K in 9 ps and then to 100 K, and relaxed it. r²SCAN in VASP at 420 eV (PAW, Γ point, dipole correction) then relaxed it for up to 12 steps, towards 0.12 eV/Å. Atoms tagged 0 stayed where the potentials put them, and those tagged 2 moved as one body. A threshold shift is the vacuum step of a blank, which is the same stack with a layer of HfO₂, less this stack's. The learned potential is poor for open 4f shells, so it melted Y in place of Gd, and only the DFT relaxation tells the two apart. There Gd is trivalent, with its 4f electrons held in the core, so their levels are left out of the gap. Our DFT code has no PAW file of Eu, Gd or Yb with 4f in the core, so VASP calculated these cells. The undoped ones are our DFT code's.", "check_against_measurements": "This method missed its check: for six elements, differences between mean shifts were 0.32 V off, where 0.25 was allowed and predicting no change gives 0.44. That supports a large change's direction, and not its size. The other quantities are unchecked. No measured shift was compared for Ce. Measured with Gd alone, in other stacks: about −0.35 V from a cap of unknown dose, though +0.11 V without the gate's silicon overlayer (Caraveo-Frescas et al., Applied Physics Letters, 2012).", "limits": "There is no silicon channel, gate metal or fixed charge, and the layer was put at the interface by hand. The potentials have no explicit long-range electrostatics. PET-MAD's energies favour large dipoles more than r²SCAN's do, so it probably exaggerates differences between layers. The slab's free faces can set its gap. The melt's height is fixed by an assumed volume for each oxide, which the added thickness mostly repeats.", "note": "This is one small glass. Its step scatters from glass to glass by 0.6 to 1.2 V, depending on the layer, so only the mean of many is a prediction. A state's shares are of its weight inside VASP's PAW spheres, and another division would give other shares.", "zero_of_the_shifts": "The blank only adds HfO₂ to HfO₂, which should shift nothing, yet its vacuum step lies 0.26 ± 0.05 V from that of the stack with no layer, for an unknown cause. So the zero of these shifts is unsure by about that much, and those from the blank were mostly more negative than the measured ones.", "threshold_shift_of_all_cells_V": {"mean": -0.372, "standard_error": 0.061, "cells": 125, "mean_from_the_stack_with_no_layer": -0.116}, "r2SCAN": {"vacuum_step_hafnia_less_silica_eV": -0.201, "slab_gap_eV": 0.538, "highest_filled_state_shares": {"O": 0.94, "Si": 0.0, "Hf": 0.06, "Ce": 0.0, "Gd": 0.0}, "lowest_empty_state_shares": {"O": 0.01, "Si": 0.0, "Hf": 0.0, "Ce": 0.99, "Gd": 0.0}, "threshold_shift_V": -1.194, "largest_force_left_eV_per_angstrom": 0.196, "dopants": {"Ce": {"effective_coordination_number": 4.76, "oxygen_bond_angstrom": 2.238, "share_of_its_oxygens_on_Si": 0.81, "share_of_its_oxygens_on_Hf": 0.24}, "Gd": {"effective_coordination_number": 5.8, "oxygen_bond_angstrom": 2.325, "share_of_its_oxygens_on_Si": 0.57, "share_of_its_oxygens_on_Hf": 0.52}}, "Si_O_Si_bridges": 37, "oxygens_on_one_Si": 22, "O_O_bonds": 0}, "structure_from_the_learned_potentials": {"cell_angstrom": [10.5, 10.5, 29.0], "elements": "O O Si O Si O O O O O Si Si O O O O O O O Si O O Si O O O O O Si O O O O Si O Si O Si O O Si O O O Si O O O Si O Si Si Si Si Si O O O O O O O O O Si Si Si Si O Si O Si O O O Hf O O O O O O O Hf Hf O O O O O Hf Hf O O O O O O Hf Hf O O Hf O Hf O O Hf Hf O Hf Hf O O Hf O Hf O O Hf O O O O O O Hf O Hf O O Hf O O O Hf O Hf Hf O O Hf Hf O O O O O Ce Gd O Ce O Gd O O O Ce O Ce Gd Gd O O O O", "tags": "1110110010000111110001001100101010111010100110110100000000110000011111112122121211122221112122111121111112211221122212222121222211221112112221121111111111111111111111", "positions_angstrom": [[6.561, 3.147, 12.885], [10.156, 4.5, 9.372], [2.216, 0.572, 9.426], [2.556, 7.418, 8.653], [0.203, 2.31, 11.247], [6.36, 3.09, 15.474], [2.048, 0.667, 7.826], [3.734, 3.728, 5.893], [1.788, 9.562, 9.742], [0.396, 8.59, 7.609], [4.088, 7.032, 8.303], [5.14, 9.681, 6.774], [4.251, 5.845, 7.216], [3.803, 4.505, 14.888], [5.423, 9.625, 13.86], [7.479, 4.24, 9.868], [0.373, 7.568, 10.139], [1.653, 5.917, 14.269], [7.866, 5.01, 7.504], [4.957, 4.532, 6.577], [5.914, 10.472, 7.976], [8.124, 0.033, 9.455], [1.022, 4.642, 8.467], [4.654, 8.32, 7.513], [6.291, 1.722, 10.376], [6.43, 8.784, 10.157], [7.579, 8.41, 7.804], [7.849, 2.363, 8.243], [8.878, 5.018, 10.315], [9.134, 9.117, 5.732], [0.02, 2.095, 12.832], [1.551, 3.405, 7.555], [4.989, 6.667, 9.581], [1.189, 8.236, 8.957], [4.464, 1.062, 12.326], [2.694, 4.31, 10.94], [9.778, 9.898, 12.197], [7.139, 3.821, 8.323], [8.681, 3.541, 14.573], [9.204, 5.132, 5.361], [7.302, 2.659, 14.216], [6.347, 9.361, 5.699], [3.873, 10.435, 6.101], [2.306, 4.838, 9.449], [4.154, 0.15, 13.663], [7.524, 7.031, 5.618], [5.944, 6.889, 12.083], [1.156, 1.481, 10.238], [2.306, 0.413, 6.243], [3.741, 0.987, 9.814], [7.704, 5.474, 5.955], [7.001, 9.549, 8.799], [0.225, 5.644, 5.748], [2.143, 3.384, 6.013], [7.676, 8.526, 6.179], [5.615, 3.677, 7.794], [6.231, 4.824, 5.549], [2.024, 1.841, 5.509], [3.959, 8.369, 11.288], [9.172, 2.123, 10.601], [0.423, 7.21, 5.292], [0.58, 5.734, 7.342], [1.295, 9.807, 5.577], [1.266, 4.502, 5.184], [0.193, 8.676, 6.017], [5.344, 7.68, 10.812], [3.068, 5.965, 15.087], [7.851, 1.659, 9.757], [9.266, 4.639, 11.852], [9.466, 7.518, 14.099], [9.355, 6.126, 14.916], [4.707, 1.752, 10.893], [9.177, 6.783, 21.981], [0.511, 5.732, 20.052], [7.427, 9.535, 23.755], [5.68, 8.246, 23.375], [2.642, 8.195, 18.987], [2.181, 4.263, 21.792], [10.416, 7.244, 12.804], [3.931, 1.853, 23.814], [0.509, 2.879, 19.503], [9.011, 4.416, 18.14], [5.705, 4.496, 17.522], [9.183, 3.004, 23.38], [0.429, 0.419, 22.281], [5.685, 4.254, 21.795], [0.433, 1.853, 23.808], [10.081, 8.751, 15.025], [8.214, 6.859, 17.259], [7.371, 0.316, 20.232], [9.178, 8.247, 23.374], [9.284, 6.226, 19.103], [3.924, 9.537, 23.749], [7.428, 7.095, 23.802], [4.253, 1.045, 15.03], [2.944, 6.495, 16.592], [3.966, 0.33, 20.236], [2.33, 1.119, 18.322], [7.429, 5.664, 22.275], [2.181, 6.365, 18.439], [3.629, 5.352, 20.033], [7.709, 1.078, 14.441], [6.617, 8.125, 18.045], [6.916, 2.894, 19.675], [2.289, 9.994, 19.572], [3.926, 7.097, 23.801], [3.929, 4.292, 23.747], [0.438, 1.475, 17.819], [9.102, 10.108, 19.587], [0.424, 9.538, 23.746], [3.927, 5.666, 22.275], [6.053, 7.683, 14.159], [7.663, 5.382, 20.148], [7.433, 1.851, 23.816], [3.93, 0.419, 22.287], [0.431, 4.294, 23.743], [5.657, 4.738, 19.519], [5.683, 9.505, 21.797], [2.18, 6.785, 21.977], [5.683, 3.001, 23.382], [2.182, 1.533, 21.993], [0.164, 9.866, 17.965], [5.679, 6.779, 21.985], [5.703, 9.844, 18.342], [2.176, 9.509, 21.791], [9.181, 4.258, 21.792], [2.182, 3.005, 23.377], [5.682, 1.53, 22.0], [9.644, 8.425, 16.967], [5.712, 6.699, 18.946], [9.18, 1.533, 21.996], [7.43, 0.416, 22.288], [9.064, 1.481, 18.673], [6.422, 5.774, 14.561], [6.056, 8.251, 16.082], [2.178, 8.249, 23.371], [8.599, 8.19, 19.274], [5.659, 1.148, 19.398], [0.428, 5.668, 22.27], [7.434, 4.291, 23.75], [9.173, 9.508, 21.795], [8.877, 3.243, 19.732], [2.454, 3.503, 19.754], [0.429, 7.098, 23.797], [0.314, 6.95, 17.801], [3.168, 5.517, 11.882], [8.471, 6.571, 10.285], [5.581, 1.62, 17.447], [9.055, 8.399, 11.195], [9.852, 0.572, 14.224], [2.378, 4.269, 17.963], [10.408, 4.557, 13.586], [4.344, 2.891, 19.444], [6.196, 0.059, 16.006], [8.027, 8.061, 13.558], [8.105, 9.67, 17.138], [0.232, 1.611, 15.913], [2.375, 7.787, 12.566], [2.781, 9.752, 13.434], [4.366, 3.08, 16.62], [7.643, 4.91, 16.181], [5.189, 4.803, 13.01], [4.044, 3.298, 11.016], [1.27, 3.649, 11.476], [3.964, 7.014, 14.126], [0.449, 0.158, 20.247]]}, "structure_after_r2SCAN": {"cell_angstrom": [10.5, 10.5, 29.0], "elements": "O O Si O Si O O O O O Si Si O O O O O O O Si O O Si O O O O O Si O O O O Si O Si O Si O O Si O O O Si O O O Si O Si Si Si Si Si O O O O O O O O O Si Si Si Si O Si O Si O O O Hf O O O O O O O Hf Hf O O O O O Hf Hf O O O O O O Hf Hf O O Hf O Hf O O Hf Hf O Hf Hf O O Hf O Hf O O Hf O O O O O O Hf O Hf O O Hf O O O Hf O Hf Hf O O Hf Hf O O O O O Ce Gd O Ce O Gd O O O Ce O Ce Gd Gd O O O O", "tags": "1110110010000111110001001100101010111010100110110100000000110000011111112122121211122221112122111121111112211221122212222121222211221112112221121111111111111111111111", "positions_angstrom": [[6.782, 3.088, 12.63], [10.16, 4.474, 9.366], [2.212, 0.558, 9.418], [2.556, 7.418, 8.653], [0.207, 2.311, 11.201], [6.296, 3.066, 15.132], [2.048, 0.667, 7.826], [3.734, 3.728, 5.893], [1.751, 9.56, 9.754], [0.396, 8.59, 7.609], [4.088, 7.032, 8.303], [5.14, 9.681, 6.774], [4.251, 5.845, 7.216], [3.809, 4.446, 14.764], [5.476, 9.563, 13.751], [7.484, 4.236, 9.868], [0.385, 7.516, 10.11], [1.711, 5.959, 14.212], [7.866, 5.01, 7.504], [4.957, 4.532, 6.577], [5.914, 10.472, 7.976], [8.137, 0.023, 9.447], [1.022, 4.642, 8.467], [4.654, 8.32, 7.513], [6.282, 1.679, 10.323], [6.438, 8.778, 10.148], [7.579, 8.41, 7.804], [7.849, 2.363, 8.243], [8.887, 5.015, 10.313], [9.134, 9.117, 5.732], [0.039, 2.074, 12.785], [1.551, 3.405, 7.555], [5.017, 6.645, 9.553], [1.189, 8.236, 8.957], [4.489, 1.051, 12.303], [2.722, 4.292, 10.912], [9.954, 9.865, 12.148], [7.139, 3.821, 8.323], [8.75, 3.463, 14.499], [9.204, 5.132, 5.361], [7.393, 2.593, 14.023], [6.347, 9.361, 5.699], [3.873, 10.435, 6.101], [2.314, 4.842, 9.436], [4.194, 0.082, 13.604], [7.524, 7.031, 5.618], [5.984, 6.851, 12.033], [1.165, 1.502, 10.194], [2.306, 0.413, 6.243], [3.741, 0.921, 9.806], [7.704, 5.474, 5.955], [7.001, 9.549, 8.799], [0.225, 5.644, 5.748], [2.143, 3.384, 6.013], [7.676, 8.526, 6.179], [5.615, 3.677, 7.794], [6.231, 4.824, 5.549], [2.024, 1.841, 5.509], [3.983, 8.339, 11.244], [9.177, 2.117, 10.575], [0.423, 7.21, 5.292], [0.58, 5.734, 7.342], [1.295, 9.807, 5.577], [1.266, 4.502, 5.184], [0.193, 8.676, 6.017], [5.375, 7.652, 10.783], [3.15, 5.931, 15.0], [7.853, 1.647, 9.743], [9.324, 4.622, 11.836], [9.55, 7.444, 13.974], [9.429, 6.033, 14.759], [4.713, 1.712, 10.853], [9.366, 6.664, 21.739], [0.712, 5.62, 19.845], [7.617, 9.417, 23.513], [5.87, 8.128, 23.133], [2.769, 8.104, 18.817], [2.371, 4.144, 21.549], [10.496, 7.183, 12.683], [4.121, 1.734, 23.572], [0.664, 2.793, 19.327], [9.204, 4.34, 17.96], [5.815, 4.354, 17.359], [9.373, 2.885, 23.137], [0.618, 0.3, 22.038], [5.875, 4.136, 21.552], [0.622, 1.734, 23.566], [10.221, 8.633, 14.901], [8.388, 6.79, 17.105], [7.564, 0.227, 20.004], [9.368, 8.129, 23.131], [9.47, 6.137, 18.929], [4.114, 9.418, 23.507], [7.618, 6.976, 23.56], [4.28, 0.962, 14.974], [3.087, 6.42, 16.514], [4.153, 0.216, 20.011], [2.524, 1.144, 18.207], [7.618, 5.545, 22.033], [2.34, 6.254, 18.351], [3.803, 5.245, 19.811], [7.811, 1.027, 14.296], [6.812, 8.055, 17.899], [7.102, 2.805, 19.453], [2.47, 9.911, 19.38], [4.116, 6.978, 23.559], [4.119, 4.174, 23.505], [0.627, 1.424, 17.664], [9.281, 10.044, 19.356], [0.614, 9.42, 23.504], [4.117, 5.547, 22.033], [6.12, 7.63, 14.056], [7.841, 5.282, 19.933], [7.623, 1.732, 23.574], [4.119, 0.3, 22.045], [0.62, 4.175, 23.5], [5.832, 4.633, 19.333], [5.872, 9.387, 21.554], [2.369, 6.667, 21.735], [5.873, 2.882, 23.14], [2.372, 1.414, 21.751], [0.388, 9.826, 17.72], [5.868, 6.661, 21.743], [5.879, 9.78, 18.143], [2.366, 9.39, 21.549], [9.371, 4.139, 21.55], [2.372, 2.886, 23.135], [5.872, 1.411, 21.758], [9.841, 8.328, 16.844], [5.922, 6.582, 18.716], [9.369, 1.415, 21.753], [7.62, 0.297, 22.046], [9.244, 1.409, 18.45], [6.497, 5.744, 14.463], [6.237, 8.178, 15.961], [2.368, 8.13, 23.128], [8.835, 8.112, 19.072], [5.844, 1.072, 19.214], [0.618, 5.549, 22.027], [7.623, 4.173, 23.508], [9.363, 9.39, 21.552], [9.054, 3.152, 19.538], [2.628, 3.339, 19.565], [0.619, 6.979, 23.555], [0.489, 6.855, 17.646], [3.207, 5.491, 11.856], [8.474, 6.564, 10.261], [5.772, 1.59, 17.278], [9.1, 8.411, 11.137], [9.976, 0.486, 14.194], [2.549, 4.132, 17.782], [10.498, 4.458, 13.562], [4.53, 2.785, 19.271], [6.348, -0.015, 15.885], [8.111, 8.009, 13.461], [8.317, 9.599, 17.006], [0.454, 1.672, 15.762], [2.394, 7.716, 12.515], [2.819, 9.689, 13.381], [4.402, 2.967, 16.495], [7.682, 4.823, 16.103], [5.302, 4.674, 12.975], [4.045, 3.254, 10.954], [1.3, 3.635, 11.462], [4.033, 6.998, 14.061], [0.634, 0.08, 20.008]]}, "run_times": ["melt and quench of 2 cells with the learned potential PET-MAD, 64 runs (166 atoms): 2,301 to 6,951 s each on 4 vCPUs (AMD EPYC, Intel Xeon).", "r²SCAN relaxation in VASP, 128 runs (166 atoms): 1,410 to 22,341 s each on 16 vCPUs (AMD EPYC, Intel Xeon).", "HSE06 single point in VASP, 4 runs (166 atoms): 1,555 to 2,785 s each on 16 vCPUs (AMD EPYC, Intel Xeon)."]}